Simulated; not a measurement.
{"formula": "NaErS2", "space_group": "R-3m", "property": "Bader charges", "method": {"name": "r²SCAN, with Bader's analysis of the density", "program": "our DFT code", "known_error": "In our tests on ten compounds of lanthanides with 4f in the core, our DFT code's charge on the lanthanide was 0.03 to 0.08 e higher than VASP's, and no other element's differed by more."}, "notes": ["A Bader charge is not an oxidation state: in a salt it's usually smaller, and in an alloy it also counts how the atoms share the space.", "Our own script averages the atoms' charges, and gives any maximum of the density on a bond between two like atoms of a non-metal or metalloid to those atoms.", "The remaining notes are on the crystal's structure and ground state.", "Er is calculated as trivalent, with its 4f electrons held in the core, so their moment and levels are left out. Its PAW file is pslibrary's, regenerated with an added f projector that was set by agreement with VASP.", "The gap in r²SCAN is usually too narrow, but the 4f levels that are left out, above all Pr's and Tb's, can really lie inside a wide gap, and make the real one narrower still."], "caution": "The crystal's structure or ground state is in some doubt; see the notes after the results.", "structure": {"cell": {"a": 3.931, "c": 19.821}, "sites": [["Na", "3a", 0, 0, 0], ["Er", "3b", 0, 0, 0.5], ["S", "6c", 0, 0, 0.2421]], "relaxed_in": "r²SCAN", "starting_structure": "a measured one from the Crystallography Open Database"}, "values": {"mean_charges_e": {"Na": 0.87, "Er": 1.97, "S": -1.42}, "mean_basin_volumes_Å3": {"Na": 9.2, "Er": 14.7, "S": 32.3}}, "ground_state": {"method": "r²SCAN", "program": "our DFT code", "energy_above_hull_meV_per_atom": 0, "magnetic_order_without_4f_moments": "none"}, "notes_on_the_results": {"notes": ["The remaining notes are on the crystal's structure and ground state.", "Learned potentials relaxed some other structures of this formula and put them higher, and DFT didn't calculate them, so one may still be lower."]}, "run_times": {"this_property": ["Our DFT code, r²SCAN single point with Bader charges (4 atoms, 500 k-points): 5 s on 4 vCPUs (AMD EPYC)."]}}